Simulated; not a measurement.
{"formula": "C5H8N2S", "space_group": "Cmcm", "property": "phonon spectrum", "method": {"name": "harmonic phonons by finite displacements in r²SCAN+rVV10", "program": "Our DFT code for the forces and phonopy 4.13 for the interpolation, with our own scripts for the force constants and sums", "known_error": "In our tests of r²SCAN, 11 of 136 crystals with a measured structure had an imaginary mode, and in 7 crystals whose lowest mode was at 20i to 73i cm⁻¹, VASP's lay within 9 cm⁻¹ of it."}, "notes": ["The LO–TO splitting is from Born charges and ε∞ found by perturbation theory in our DFT code with r²SCAN.", "The optical frequencies at Γ are without the shift of the longitudinal modes.", "The zone's boundary is listed only where a wave doubles the cell.", "The low modes, which move whole molecules or free atoms against one another, weren't tested against measurement.", "A negative frequency is an imaginary one.", "Wavevectors q are in the reciprocal axes of the conventional cell. After ≡ comes the shortest equivalent one.", "The remaining notes are on the crystal's structure and ground state.", "In a crystal of molecules, the gap in r²SCAN+rVV10 was typically 35 to 45% narrower than by G₀W₀ in our tests."], "caution": "Some of these results are doubtful; see the notes after them.", "values": {"has_imaginary_modes": null, "highest_frequency_cm-1": 3248, "optical_frequencies_at_gamma_cm-1": [-29, 37, 47, 50, 77, 85, 88, 90, 131, 139, 147, 181, 200, 202, 218, 239, 240, 248, 263, 271, 273, 301, 305, 493, 493, 523, 524, 618, 622, 661, 662, 663, 675, 741, 746, 764, 764, 849, 854, 1032, 1035, 1048, 1049, 1102, 1103, 1112, 1113, 1142, 1145, 1150, 1150, 1200, 1206, 1253, 1256, 1330, 1333, 1368, 1369, 1409, 1414, 1423, 1427, 1454, 1458, 1460, 1470, 1471, 1482, 1486, 1487, 1508, 1511, 1521, 1528, 1592, 1597, 3001, 3001, 3003, 3004, 3070, 3070, 3071, 3073, 3131, 3132, 3140, 3140, 3228, 3228, 3246, 3246], "highest_longitudinal_frequency_at_gamma_cm-1": 3248, "frequencies_at_zone_boundary_cm-1": {"q = (1, 0, 0) ≡ (0, 1, 0)": [-30, 32, 38, 43, 52, 70, 76, 81, 82, 96, 99, 126, 145, 158, 176, 188, 194, 215, 231, 232, 250, 267, 277, 277, 292, 294, 502, 505, 526, 527, 616, 620, 657, 661, 664, 677, 736, 745, 760, 762, 851, 852, 1027, 1031, 1049, 1049, 1101, 1104, 1117, 1117, 1142, 1143, 1149, 1150, 1198, 1227, 1253, 1254, 1330, 1331, 1367, 1372, 1409, 1420, 1421, 1430, 1448, 1463, 1463, 1468, 1470, 1479, 1485, 1489, 1513, 1514, 1518, 1529, 1594, 1596, 3001, 3001, 3003, 3005, 3069, 3071, 3072, 3072, 3131, 3132, 3140, 3140, 3228, 3228, 3246, 3248], "q = (0, 0, 1/2)": [20, 20, 30, 30, 39, 39, 82, 82, 85, 85, 114, 114, 142, 142, 190, 190, 217, 217, 240, 240, 256, 256, 268, 268, 303, 303, 493, 493, 523, 523, 620, 620, 662, 662, 670, 670, 748, 748, 764, 764, 851, 851, 1034, 1034, 1049, 1049, 1102, 1102, 1112, 1112, 1143, 1143, 1150, 1150, 1203, 1203, 1255, 1255, 1331, 1331, 1369, 1369, 1411, 1411, 1424, 1424, 1458, 1458, 1469, 1469, 1473, 1473, 1487, 1487, 1509, 1509, 1524, 1524, 1594, 1594, 3001, 3001, 3004, 3004, 3070, 3070, 3072, 3072, 3132, 3132, 3140, 3140, 3228, 3228, 3246, 3246], "q = (1/2, 1/2, 0)": [23, 31, 54, 60, 68, 71, 76, 82, 86, 92, 103, 108, 120, 148, 188, 191, 212, 212, 237, 239, 248, 267, 269, 278, 292, 294, 506, 507, 523, 525, 617, 621, 650, 652, 662, 676, 739, 746, 765, 768, 851, 852, 1032, 1036, 1040, 1040, 1106, 1106, 1120, 1123, 1145, 1146, 1147, 1148, 1195, 1206, 1255, 1258, 1332, 1335, 1369, 1369, 1410, 1412, 1426, 1432, 1451, 1459, 1459, 1459, 1463, 1480, 1497, 1498, 1513, 1514, 1519, 1519, 1592, 1595, 3000, 3001, 3004, 3005, 3070, 3071, 3072, 3072, 3131, 3132, 3140, 3140, 3229, 3230, 3245, 3246], "q = (1, 0, 1/2)": [39, 39, 52, 52, 69, 69, 75, 75, 97, 97, 108, 108, 153, 153, 181, 181, 202, 202, 232, 232, 262, 262, 273, 273, 293, 293, 504, 504, 526, 526, 618, 618, 658, 658, 672, 672, 743, 743, 761, 761, 852, 852, 1029, 1029, 1049, 1049, 1102, 1102, 1117, 1117, 1142, 1142, 1151, 1151, 1210, 1210, 1253, 1253, 1330, 1330, 1368, 1368, 1414, 1414, 1425, 1425, 1456, 1456, 1467, 1467, 1473, 1473, 1487, 1487, 1514, 1514, 1522, 1522, 1595, 1595, 3001, 3001, 3004, 3004, 3070, 3070, 3072, 3072, 3132, 3132, 3140, 3140, 3228, 3228, 3247, 3247], "q = (1/2, 1/2, 1/2)": [53, 53, 62, 62, 78, 78, 84, 84, 90, 90, 99, 99, 130, 130, 198, 198, 206, 206, 238, 238, 256, 256, 272, 272, 293, 293, 506, 506, 523, 523, 619, 619, 650, 650, 671, 671, 745, 745, 766, 766, 851, 851, 1034, 1034, 1040, 1040, 1106, 1106, 1121, 1121, 1146, 1146, 1148, 1148, 1200, 1200, 1256, 1256, 1333, 1333, 1368, 1368, 1410, 1410, 1429, 1429, 1454, 1454, 1461, 1461, 1471, 1471, 1497, 1497, 1515, 1515, 1516, 1516, 1593, 1593, 3001, 3001, 3004, 3004, 3071, 3071, 3072, 3072, 3131, 3131, 3140, 3140, 3230, 3230, 3245, 3245]}, "dispersion_cm-1": {"(ζ, 0, 0)": {"ζ = 0": [-29, 0, 0, 0, 37, 47, 50, 77, 85, 90, 94, 131, 139, 147, 181, 200, 202, "…", 3140, 3228, 3231, 3246, 3246], "ζ = 1/2*": [15, 48, 49, 51, 67, 74, 77, 90, 90, 93, 99, 105, 118, 147, 189, "…", 3141, 3229, 3230, 3245, 3246], "ζ = 1": [-30, 32, 38, 43, 52, 70, 76, 81, 82, 96, 99, 126, 145, 158, 176, "…", 3140, 3228, 3228, 3246, 3248]}, "(0, ζ, 0)": {"ζ = 0": [-29, 0, 0, 0, 37, 47, 50, 77, 85, 88, 90, 131, 139, 147, 181, 200, 202, "…", 3140, 3228, 3228, 3246, 3248], "ζ = 1/2*": [-29, 17, 34, 48, 58, 64, 68, 76, 79, 80, 83, 132, 144, 152, 178, "…", 3140, 3228, 3228, 3246, 3248], "ζ = 1": [-30, 32, 38, 43, 52, 70, 76, 81, 82, 96, 99, 126, 145, 158, 176, "…", 3140, 3228, 3228, 3246, 3248]}, "(0, 0, ζ)": {"ζ = 0": [-29, 0, 0, 0, 37, 47, 50, 77, 85, 88, 101, 131, 143, 147, 181, 200, 202, "…", 3140, 3228, 3228, 3246, 3246], "ζ = 1/4*": [-20, 15, 21, 33, 40, 48, 51, 82, 85, 86, 104, 129, 142, 143, 183, "…", 3140, 3140, 3228, 3228, 3246, 3246], "ζ = 1/2": [20, 20, 30, 30, 39, 39, 81, 81, 85, 85, 114, 114, 142, 142, 190, 190, 217, 217, 239, 239, 256, 256, 268, 268, 303, 303, 493, 493, 523, 523, "…", 3072, 3072, 3132, 3132, 3140, 3140, 3228, 3228, 3246, 3246]}}, "density_of_states": {"bin_width_cm-1": 200, "percent_of_modes": [17, 10, 4, 10, 2, 13, 8, 19, 0, 0, 0, 0, 0, 0, 0, 12, 4], "percent_imaginary": 0.2}, "mean_frequency_cm-1": null, "zero_point_energy_meV_per_atom": null, "vibrational_entropy_J_per_K_mol_atoms": null, "isochoric_heat_capacity_J_per_K_mol_atoms": null}, "structure": {"cell": {"a": 8.393, "b": 10.968, "c": 6.549}, "sites": [["C", "4c", 0, 0.1231, 0.25], ["C", "8g", 0.0807, 0.9277, 0.25], ["C", "8g", 0.2074, 0.5891, 0.25], ["H", "8g", 0.1323, 0.5083, 0.25], ["H", "8g", 0.1665, 0.8546, 0.25], ["H", "16h", 0.1825, 0.3564, 0.6138], ["N", "8g", 0.1289, 0.0481, 0.25], ["S", "4c", 0, 0.2767, 0.25]], "relaxed_in": "r²SCAN+rVV10", "starting_structure": "a measured one from the Crystallography Open Database"}, "ground_state": {"method": "r²SCAN+rVV10", "program": "our DFT code", "energy_above_hull_meV_per_atom": 170, "magnetic_order": "none"}, "notes_on_the_results": {"notes": ["The force constants are from frozen waves at 6 distinct wavevectors, on a superlattice that is at least 13 Å across. One more wave was calculated, where the interpolation was imaginary. 4 further waves were calculated apart, and the interpolation doesn't use them.", "It isn't settled whether any mode is imaginary. The lowest calculated mode is 31i cm⁻¹ at q = (0, 2/3, 0). That mode's stiffness is within the calculation's noise of zero. It has 58% of its kinetic energy on C, 31% on H and 11% on N, and moves the atoms mostly along c. H moves furthest.", "The sums over the modes don't count as values, since they need every mode to be real, which is in doubt. With every imaginary mode, which is 0.2% of all, taken as a real one of the same size, the sums over the zone give a mean frequency of 1195 cm⁻¹, a zero-point energy of 222.2 meV per atom, and at 298 K an entropy of 11.3 and a heat capacity of 9.1 J/(K·mol of atoms). The lowest gap in the spectrum runs from 158 to 176 cm⁻¹.", "The dispersion's lines are in the reciprocal axes of the conventional cell, and run from Γ up to the wave that doubles the primitive cell. A point with * is interpolated, which is least sure for the lowest branches, and can make a real mode imaginary. At ζ = 0 the longitudinal modes have their shift for that direction. Here the interpolation may well make the lowest modes too soft. Only the lowest and the highest modes are listed, and … stands for the rest.", "The remaining notes are on the crystal's structure and ground state.", "Its volume ends 7% smaller than in the measured structure from which it began. The calculation leaves out thermal and zero-point expansion."]}, "run_times": {"this_property": ["Our DFT code, r²SCAN+rVV10 single point, 244 runs: from 4 s (32 atoms, 4×4×4 k-mesh) to 2.9 min (192 atoms, 18 k-points) on 16 vCPUs, summing to 2.3 h.", "Our DFT code, r²SCAN+rVV10 single point, 2 runs (32 atoms, 60 k-points): 26 to 37 s each on 4 vCPUs (Intel Xeon).", "Our DFT code, r²SCAN DFPT permittivity and Born charges with their ground state (32 atoms, 36 k-points, further k-points of its own for the field's response): 6 s on 16 vCPUs (AMD EPYC).", "phonopy, phonon spectrum and thermal properties from given force constants (32 atoms): 7 s on 4 vCPUs (AMD EPYC).", "phonopy, phonon density of states from given force constants (32 atoms): 3 s on 4 vCPUs (AMD EPYC).", "phonopy, phonon dispersion from given force constants (32 atoms): 2 s on 4 vCPUs (AMD EPYC).", "Together these used 36 vCPU-hours."]}}